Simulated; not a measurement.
{"formula": "MnZrSe3", "space_group": "P2_1/m", "property": "band gap and magnetic moments under pressure", "method": {"name": "r²SCAN+rVV10, from cells of slightly less and more volume with the shape and atoms relaxed, at 0 K", "program": "dft", "known_error": "In our tests of r²SCAN on nine mostly stiff crystals without moments, the gap's dE/d ln V was on average 1.0 eV from the measured one and its dE/dP 7 meV per GPa, though a soft crystal's error per GPa can be many times that, and those tests say nothing of a magnet's slopes."}, "notes": ["The remaining notes are on the crystal's structure and ground state.", "A non-collinear magnetic order, of which none was calculated, may be lower.", "Without a U, the gap in r²SCAN+rVV10 of a compound with moments on an open d shell can be several times too narrow.", "r²SCAN+rVV10 can choose the wrong magnetic order, or give one to a crystal that really has none."], "caution": "The crystal's structure or ground state is in some doubt; see the notes after the results.", "structure": {"cell": {"a": 6.672, "b": 3.812, "c": 9.355, "beta": 101.24}, "sites": [["Mn", "2e", 0.2052, 0.25, 0.4767], ["Zr", "2e", 0.358, 0.25, 0.8348], ["Se", "2e", -0.0184, 0.25, 0.6782], ["Se", "2e", 0.5347, 0.25, 0.3462], ["Se", "2e", 0.7429, 0.25, -0.007]], "relaxed_in": "r²SCAN+rVV10", "starting_structure": "a calculated one from the Alexandria database"}, "values": {"gap_slope_with_pressure_meV_per_GPa": -74.1, "gap_slope_with_log_volume_eV": 3.58, "least_direct_gap_slope_with_log_volume_eV": 4.12, "log_moment_slope_with_log_volume": 0.19, "hydrostatic_bulk_modulus_GPa": 48.3}, "ground_state": {"method": "r²SCAN+rVV10", "program": "dft", "energy_above_hull_meV_per_atom": 39, "band_gap_eV": 0.35, "magnetic_order": "antiferromagnetic"}, "notes_on_the_results": {"notes": ["With 1% less and more volume (steps of 0.01 in ln V), and the shape and atoms relaxed, in the same magnetic order, the pressure changes by +0.50 and −0.47 GPa, which is a bulk modulus of 48.3 GPa. Each 1% of volume changes a by 0.43%, b by 0.30% and c by 0.31%, and the angles too.", "The r²SCAN+rVV10 gap changes by −35 meV when squeezed and by +36 meV when stretched, so dE/d ln V is 3.58 eV and dE/dP is −74.1 meV per GPa.", "The least direct gap changes by −41 meV when squeezed and by +42 meV when stretched, so its dE/d ln V is 4.12 eV and its dE/dP is −85.3 meV per GPa.", "The integral of the spin density's size, which is 0.95 μB per atom, changes by −0.19% when squeezed and by +0.19% when stretched, so d ln m/d ln V is 0.19.", "The remaining notes are on the crystal's structure and ground state.", "The crystal's relaxation moved far from the starting structure."]}, "run_times": {"this_property": ["r²SCAN+rVV10 relaxation in a fixed cell, 7 runs (10 atoms, 168 k-points, spin-polarised): from 20 s (1 step) to 1.9 min (6 steps) on 16 vCPUs, summing to 7.5 min.", "r²SCAN+rVV10 single point with band energies, 3 runs (10 atoms, 168 k-points, bands at 43 k-points, spin-polarised): 13 to 29 s each on 16 vCPUs, summing to 71 s.", "Together these used 2.3 vCPU-hours."]}}